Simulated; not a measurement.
{"formula": "BaYbCu2P2", "space_group": "P-3m1", "property": "band gap", "method": {"name": "HSE06, without phonons or spin–orbit coupling", "program": "dft", "known_error": "In our tests HSE06 closed several narrow gaps, of up to 0.3 eV, and an optical one of 0.75 eV. A zero can also be false where the real crystal has a lower symmetry."}, "notes": ["The remaining notes are on the crystal's structure and ground state.", "r²SCAN binds trivalent Yb too weakly, by about 0.6 eV for each Yb atom beyond its usual error, and divalent YbCl₂ by 0.4, in our tests against measurement."], "caution": "Some of these results are doubtful; see the notes after them.", "values": {"band_gap_eV": 0.0}, "structure": {"cell": {"a": 4.057, "c": 8.509}, "sites": [["Ba", "1a", 0, 0, 0], ["Yb", "1b", 0, 0, 0.5], ["Cu", "2d", "1/3", "2/3", 0.2811], ["P", "2d", "1/3", "2/3", 0.7174]], "relaxed_in": "r²SCAN", "starting_structure": "a calculated one from the Open Quantum Materials Database"}, "ground_state": {"method": "r²SCAN", "program": "dft", "energy_above_hull_meV_per_atom": 0, "band_gap_eV": 0.0, "band_gap_with_spin_orbit_eV": 0.0, "magnetic_order": "antiferromagnetic", "kind_of_order_is_decided_in_this_method": false}, "notes_on_the_results": {"notes": ["HSE06 loses the moments that r²SCAN has, so its result is for a state without any.", "The remaining notes are on the crystal's structure and ground state.", "The magnetic order is undecided, since the lowest states are too close to rank with confidence. DFT often gives a metal weak moments that the real one lacks, so this one's may not be real.", "r²SCAN puts ytterbium's filled 4f states too high, which often closes a gap. In that functional the crystal's electrons nearly fill whole bands, so the real one may well be a semiconductor.", "Spin–orbit coupling takes the ground state's density of states at the Fermi level from 0.70 to 1.72 per eV per atom. So large a change may come from a sharp peak, and is then unreliable.", "Its moment on Yb probably comes from its 4f states lying too high, since divalent Yb has none."]}, "run_times": {"this_property": ["HSE06 single point with band energies (12 atoms, 80 k-points, bands at 12 k-points, spin-polarised): 20 min on 16 vCPUs (Intel Xeon)."]}}